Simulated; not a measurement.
{"step": "SiCl4* → SiCl3* + Cl*", "face": "MnP-type RhSi(011)", "about": "Part of a network of reactions for the thermal atomic layer deposition of RhSi on itself. The slab was cut from the crystal at rev-vdW-DF2's lattice (a = 5.570, b = 3.107, c = 6.393 Å), and is 7.0 Å thick, with its lowest 50% of atoms held and Si outermost. In rev-vdW-DF2 it had the lowest surface energy of 38 endings of 9 low-index faces that aren't polar, each in its smallest cell, at chemical potentials midway between those of the film's equilibria with its two neighbouring solids. In rev-vdW-DF2's tests of this slab with Cl, CO and an adatom, a finer k-mesh than the energies' moved an energy of adsorption by up to 0.02 eV (1.2%), and more held layers by 0.05 eV (3.8%), where the percentages are of those energies' mean size. The film is taken to be this form of the crystal, though it may grow in another, or be amorphous.", "method": "Plane-wave PAW DFT in our DFT code. rev-vdW-DF2 made the structures and vibrations, from starts that learned potentials proposed, and r²SCAN+rVV10, optB88-vdW and RPBE are single points on those structures. optB88-vdW is close kin to rev-vdW-DF2, so their agreement shows little, and RPBE has no dispersion, so it binds large fragments too weakly. A star marks what is adsorbed. Each fragment is alone in its cell on a clean face, where a film that grows is crowded and rough. Energies are electronic, with no zero-point energy unless they say so. The slab is Rh48Si48, with its lowest 48 atoms held, in a cell of 1.58 nm² by 25 Å, with a dipole correction. Its k-mesh is 2×2 shifted for structures and 2×2 shifted for energies, which are extrapolated from a Gaussian smearing of 0.2 eV. Each energy had a search for lower electronic states. rev-vdW-DF2's also tested for a magnet, and the other methods have spin only where it found one. Wavenumbers are with the slab held still, so by the reduced mass the stretch of a bond to one of its atoms is too low, by up to about half where that atom is much the lighter. Reactants and products are each at their lowest found, and apart, from runs that aren't among those timed here. For a metal complex that any cycle doses, a whole silane, H2, O2, O3 and N2O, that is only among the forms in which it lands from the gas. Free molecules and solids were relaxed in rev-vdW-DF2 too, in cells and meshes of their own, and each method has one cutoff for them and the slab. Atoms count as bonded within 1.22 times the sum of their covalent radii plus 0.1 Å, and hollows of different stacking aren't told apart.", "search": "The learned potential PET-MAD began 18 scans and 40 guesses with the bonds half made, and refined the lowest, which it also tried at 24 other places. Another learned potential climbed from 32 copies of the lowest tops. DFT tried 4 of the lowest paths, and a lower one may exist. Moves between sites and conformers are taken to be faster than the step. One calculator jumped between all these structures, which is the likely cause of any warning on its trajectory's energy.", "known_errors": ["Against 15 barriers of small molecules on Ru, Rh, Ir and NiAl, derived from measurements (three are those of functionals that match molecular beams, one of them RPBE), the mean absolute error was 0.41 eV (46% of the mean size) in rev-vdW-DF2, 0.50 (55%) in r²SCAN+rVV10, 0.35 (39%) in optB88-vdW and 0.16 (18%) in RPBE. On average rev-vdW-DF2 put the 7 from the gas 0.56 eV (77%) too low, the 5 splittings on the surface 0.29 eV (31%) too low and the 3 recombinations 0.28 eV (22%) too high. In rev-vdW-DF2, 29 differences between them of over 0.2 eV (0.87 on average) were 58% off, and 86% had the right sign. So rev-vdW-DF2 missed our pass mark (0.2 eV and 25%, with differences under 50% off and 85% right in sign). RPBE met it. Trends between faces are barely tested. No measured case had a halogen, a precursor or a large ligand, or was on Mo or a silicide.", "A random 162 steps were searched again on PET-MAD alone, about three times as hard and from another seed. In rev-vdW-DF2 its top was over 0.1 eV lower (about 14% of a typical barrier) in 24, and that much higher in 11. Only 10 of the lower ones were converged saddles that lead to the products, and those were at most 0.5 eV lower.", "As a test of the program alone, VASP made r²SCAN+rVV10 single points on the same structures for 1099 steps of smaller fragments without spin. Its barriers differed from our DFT code's by a mean 0.004 eV (0.6% of their mean size), and by at most 0.03."], "outcome": "The top is a saddle that was converged on DFT's forces, with a negative curvature along its mode. DFT relaxations from its two sides gave the structures before and after it. Those could stop at 0.05 eV/Å, so either may be a shelf and no true minimum.", "top_above_the_reactants_eV": {"rev-vdW-DF2": 0.88, "r²SCAN+rVV10": 1.02, "optB88-vdW": 0.88, "RPBE": 1.16, "range": "0.28 eV, 28% of their mean size (0.14 eV without RPBE)"}, "top_above_the_free_molecule_eV": {"rev-vdW-DF2": 0.45, "r²SCAN+rVV10": 0.51, "optB88-vdW": 0.33, "RPBE": 1.44, "range": "1.11 eV, 163% of their mean size (0.18 eV without RPBE)", "signs": "agree"}, "reaction_energy_eV": {"rev-vdW-DF2": -1.37, "r²SCAN+rVV10": -1.42, "optB88-vdW": -1.32, "RPBE": -0.91, "range": "0.51 eV, 41% of their mean size (0.10 eV without RPBE)", "signs": "agree"}, "rates": {"about": "By transition-state theory, at kT/h over the highest in free energy of the top and the two sides, with no tunnelling, diffusion or count of equivalent paths. Where two fragments meet, a constant is per site, and is to be multiplied by both coverages. The adsorbate's atoms vibrate harmonically on a rigid slab, with imaginary modes and those under 50 cm⁻¹ raised to that, which understates the entropy of what is loosely bound.", "°C": [200, 300, 400], "forward": {"rev-vdW-DF2_zero_point_change_to_the_top_eV": -0.03, "rev-vdW-DF2_prefactor_over_the_top_at_300_°C_per_s": "2.4e+12", "log10_rate_constant_per_s": {"rev-vdW-DF2": [3.3, 4.9, 6.0], "r²SCAN+rVV10": [1.8, 3.7, 5.0], "optB88-vdW": [3.3, 4.9, 6.0], "RPBE": [0.3, 2.5, 4.0], "range": [3.0, 2.4, 2.0], "range_without_RPBE": [1.5, 1.2, 1.0]}}, "backward": {"rev-vdW-DF2_zero_point_change_to_the_top_eV": -0.01, "rev-vdW-DF2_prefactor_over_the_top_at_300_°C_per_s": "4.4e+12", "log10_rate_constant_per_s": {"rev-vdW-DF2": [-11.3, -7.1, -4.1], "r²SCAN+rVV10": [-13.3, -8.7, -5.5], "optB88-vdW": [-10.7, -6.7, -3.8], "RPBE": [-9.3, -5.4, -2.7], "range": [4.0, 3.3, 2.8], "range_without_RPBE": [2.6, 2.0, 1.7]}}, "from_the_gas": {"about": "Of an ideal gas that is trapped at every collision, and then either leaves or takes this step, on 15 sites a nm².", "collisions_per_site_and_s_at_10_Pa": [6200.0, 5600.0, 5200.0], "log10_chance_per_collision": {"rev-vdW-DF2": [-8.4, -7.4, -6.6], "r²SCAN+rVV10": [-9.1, -8.0, -7.1], "optB88-vdW": [-7.1, -6.3, -5.7], "RPBE": [-18.9, -16.0, -14.0], "range": [11.8, 9.7, 8.3], "range_without_RPBE": [2.0, 1.7, 1.4]}}}, "in_rev-vdW-DF2": {"apart": {"SiCl4*": "no bond to the slab", "Cl*": "Cl to 1 Si", "SiCl3*": "Si to 1 Rh"}, "along_the_path": {"before": {"eV_against_the_top_on_the_structures_mesh": -0.83, "parting_Cl1–Si2_Å": 2.04, "bonded": "no bond to the slab"}, "top": {"eV_against_the_top_on_the_structures_mesh": 0.0, "parting_Cl1–Si2_Å": 2.15, "bonded": "Cl to 1 Rh; Si to 1 Si"}, "after": {"eV_against_the_top_on_the_structures_mesh": -1.89, "parting_Cl1–Si2_Å": 5.25, "bonded": "Cl to 1 Si; Si to 1 Si"}}, "at_the_top": {"bonds_to_the_slab_Å": {"Cl1–Rh(s)": [2.75], "Si2–Si(s)": [2.8]}, "own_bonds_Å": {"Cl1–Si2": 2.15, "Si2–Cl3": 2.1, "Si2–Cl4": 2.11, "Si2–Cl5": 2.09}, "bader_charge_e": -0.29, "bader_charges_e": {"Cl1": -0.67, "Si2": 2.5, "Cl3": -0.7, "Cl4": -0.71, "Cl5": -0.71}, "work_function_eV": {"clean": 4.84, "with_it": 5.33}, "d_band_centre_of_the_bonded_atoms_when_clean_eV": -2.07, "largest_move_of_a_slab_atom_Å": 0.2, "wavenumbers_cm-1": "123i 17 28 33 51 66 119 125 165 208 217 298 452 467 507", "structure_Å": "Cl1 0.00 0.00 2.19; Si2 0.51 1.99 2.82; Cl3 -0.93 3.47 3.18; Cl4 2.47 2.58 2.33; Cl5 0.85 1.46 4.81; Rh(s) -0.45 0.31 -0.50; Si(s) -0.22 2.65 0.20"}}, "notes": ["SiCl4* is taken as it lands from the gas, with no full bond from its Si to the slab. A form with one may be much lower, and may be the one in which it lands on another face.", "In RPBE the reactant lies above the free molecule at this structure, so that method's rates here mean little."], "run_times": ["a search for a fragment's poses with the learned potential PET-MAD (101 atoms): 840 s on 16 vCPUs (AMD EPYC).", "a search for a step's saddles with the learned potential PET-MAD (101 atoms): 2,468 s on 16 vCPUs (AMD EPYC).", "rev-vdW-DF2 search for a saddle and its ends in our DFT code, with the learned potential PET-MAD choosing the steps, 2 runs (101 atoms): 876 to 2,768 s each on 16 vCPUs (AMD EPYC).", "rev-vdW-DF2 relaxation of a slab in our DFT code (96 atoms): 34 s on 16 vCPUs (AMD EPYC).", "rev-vdW-DF2 single point on a slab in our DFT code, with a search for lower electronic states, 3 runs (96 to 101 atoms): 30 to 249 s each on 16 vCPUs (AMD EPYC).", "r²SCAN+rVV10 single point on a slab in our DFT code, with a search for lower electronic states, 2 runs (96 to 101 atoms): 138 to 184 s each on 16 vCPUs (AMD EPYC).", "optB88-vdW single point on a slab in our DFT code, with a search for lower electronic states, 2 runs (96 to 101 atoms): 26 to 33 s each on 16 vCPUs (AMD EPYC).", "RPBE single point on a slab in our DFT code, with a search for lower electronic states, 2 runs (96 to 101 atoms): 19 to 22 s each on 16 vCPUs (AMD EPYC).", "searches for saddles and their ends with a learned potential, and not DFT (101 atoms): 23 s on one shared H100.", "rev-vdW-DF2 force constants of an adsorbate by finite differences in our DFT code (101 atoms): 642 s on 16 vCPUs (AMD EPYC)."]}